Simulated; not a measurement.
{"formula": "KBa3US6", "space_group": "R-3c", "property": "refractive index and optical absorption", "method": {"name": "r²SCAN+rVV10 by independent particles, moved to HSE06's gap, without excitons, local fields, phonons or spin–orbit coupling", "program": "dft", "known_error": "We have no test on magnets, and in our tests on 54 other crystals with direct gaps over 1.2 eV, it missed the refractive index measured below the gap by 3% on average."}, "notes": ["In a magnet one shift for all transitions is crude, and those within an ion's own shell, which colour many such crystals, are missing. With uranium, spin–orbit coupling could lower the edge by anything from almost nothing to about 1.2 eV, and no value from this spectrum is corrected for that. If p, d or f levels of uranium form a band edge, spin–orbit coupling mixes them, which can brighten a weak or forbidden transition, though not one that parity forbids. r²SCAN+rVV10 misplaces the f levels of uranium, so the transitions from or to them are unreliable.", "Spin–orbit coupling, which is left out, splits a partly filled f shell, and may change the gap and this spectrum markedly.", "The onsets share the error of HSE06's gap. We have no test on such magnets, and in our tests on four magnetic dioxides of actinides HSE06 missed the measured gap by 0.3 eV on average.", "Coordinates of k are in the reciprocal axes of the conventional cell.", "The remaining notes are on the crystal's structure and ground state.", "A partly filled 5f shell has several states in r²SCAN, and a calculation can end in one that is up to 0.1 eV per atom above the lowest, with another gap and another ranking of the magnetic orders.", "The ground state's moments on uranium are the spins alone, without the orbital moments that spin–orbit coupling brings. The real moments on uranium, and their order, may be quite different, or they may vanish.", "r²SCAN puts the filled 5f levels of uranium too high and the empty ones too low, so the real gap may be much wider than r²SCAN's.", "With spin–orbit coupling a gap in r²SCAN+rVV10 is usually too narrow, so it needn't be nearer the real one than the gap without.", "r²SCAN+rVV10 can choose the wrong magnetic order, or give one to a crystal that really has none."], "values": {"refractive_index_at_long_wavelengths": 2.2, "electronic_permittivity": 4.85, "refractive_index_at_589_nm": 2.32, "refractive_index_at_589_nm_by_polarisation": {"across c": 2.33, "along c": 2.28}, "birefringence_at_long_wavelengths": 0.04, "birefringence_at_589_nm": 0.049, "abbe_number": null, "onset_of_direct_absorption_at_1_per_μm_eV": 3.22, "onset_above_band_gap_eV": 0.49, "onset_of_direct_absorption_at_10_per_μm_eV": 3.49, "direct_absorption_at_589_nm_per_μm": 0, "efficiency_of_an_ideal_solar_cell_0.5_μm_thick_by_direct_absorption_percent": 2.4}, "structure": {"cell": {"a": 12.101, "c": 15.059}, "sites": [["K", "6a", 0, 0, 0.25], ["Ba", "18e", 0.368, 0, 0.25], ["U", "6b", 0, 0, 0], ["S", "36f", 0.0269, 0.1901, 0.4003]], "relaxed_in": "r²SCAN+rVV10", "starting_structure": "a guess, made by putting other elements into another crystal's structure, and relaxing or resizing it with learned potentials"}, "ground_state": {"method": "r²SCAN+rVV10", "program": "dft", "energy_above_hull_meV_per_atom": 0, "magnetic_order": "antiferromagnetic"}, "notes_on_the_results": {"notes": ["Every transition is moved up by 1.24 eV, which makes the least direct gap 2.73 eV, as in HSE06. That is also its band gap.", "The transition across r²SCAN+rVV10's least direct gap, at the zone-boundary point k = (0, 0.5, 1), is forbidden or nearly so: its Kane energy 2|p|²/m is under 0.01 eV. The first transition at that point whose mean Kane energy is 1 eV or more lies 2.34 eV higher.", "Direct absorption that is under 1 per μm, but can still matter in a thick piece, begins at the least direct gap of 2.73 eV.", "The polarisations' onsets lie close together: their spread, from where one reaches 1 per μm to where all do, is 0.03 eV.", "Up to 10 eV, the mean ε₂, smoothed by 0.1 eV, has peaks of 3.6 at 4.0 eV, 5.8 at 6.0 eV and 5.9 at 8.8 eV.", "The mean index rises by 0.1022 from 656 to 486 nm, for an Abbe number of 12.9, which doesn't count, since the crystal absorbs at or near those wavelengths.", "Sunlight (AM1.5G) offers 3.7 mA/cm² above the band gap of 2.73 eV, of which a film 500 nm thick on a mirror, with no reflection at its front, absorbs 1.1. With only the radiative loss of a perfect absorber with that gap, a film's efficiency would be 2.4%.", "The remaining notes are on the crystal's structure and ground state.", "The spins lie 7.4 Å or more apart and hardly couple, so they would be paramagnetic at all but the lowest temperatures."]}, "run_times": {"this_property": ["HSE06 single point with band energies (22 atoms, 3×3×3 k-mesh, bands at 4 k-points, spin-polarised): 15 min on 16 vCPUs (AMD EPYC).", "HSE06 single point with band energies (22 atoms, 3×3×3 k-mesh, bands at 4 k-points, spin-polarised): 7.5 min on 32 vCPUs (Intel Xeon).", "PBEsol+U single point, 2 runs (22 atoms, 4 k-points, spin-polarised): 23 to 38 s each on 4 vCPUs.", "PBEsol+U search for the lowest filling of the orbitals (22 atoms, 4 k-points, spin-polarised, light settings): 20 s on 4 vCPUs (AMD EPYC).", "r²SCAN+rVV10 single point with independent-particle optics, 2 runs (22 atoms, 54 k-points, spin-polarised): 65 s (1 k-point for the optics, 89 empty bands) and 44 min (166 empty bands, k·p interpolation between the k-points) on 16 vCPUs (AMD EPYC).", "Together these used 20 vCPU-hours."]}}